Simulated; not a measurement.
{"formula": "YMnFe4", "space_group": "F-43m", "property": "magnetic ground state among collinear orders", "method": {"name": "r²SCAN", "program": "dft", "known_error": "On metals of V to Ni other than oxides and halides in our tests, it told rightly whether a magnet has a net moment or is an antiferromagnet in 82 of 96, made strong magnets' net moments 14% too large on average, and gave moments to 13 of 22 that have no magnetic order. Its competing phases and elements may have used any of our builds. Put on one zero, their energies agreed within 0.13 meV per atom in nine of ten, but about one magnetic run in fifty ended in another state."}, "notes": ["The moments are spins alone, and a site's is that within a sphere whose radius is about 0.4 of its atom's shortest bond.", "Moments that are too large can reverse the polarisation's sign, as they do in iron.", "r²SCAN puts the magnetic metals Cr, Fe and Co too low in energy beside many of their compounds, so one that has been made can seem unstable, most of all where that element is among its competing phases.", "In our tests r²SCAN made most magnetic metals' net moments too large, a few by over half. A weak moment can be several times too large, and even a large one may not be real."], "caution": "Some of these results are doubtful; see the notes after them.", "values": {"magnetic_order": "ferromagnetic", "kind_of_order_is_decided_in_this_method": true, "net_moment_μB_per_formula_unit": 13.39, "magnetisation_T": 1.74, "site_moments_μB": {"Y": -0.34, "Mn": 3.93, "Fe": 2.67}, "spin_polarisation_at_fermi_level_percent": -82, "list_of_orders": [{"order": "parallel spins", "energy_meV_per_magnetic_atom": 0}, {"order": "spins opposed in 1/3 of the Fe–Fe pairs at 2.51 Å and 1/3 of the Fe–Mn pairs at 2.94 Å", "energy_meV_per_magnetic_atom": 53}, {"order": "Fe opposed to Mn (spins opposed in none of the Fe–Fe pairs at 2.51 Å and all of the Fe–Mn pairs at 2.94 Å)", "energy_meV_per_magnetic_atom": 55}]}, "structure": {"cell": {"a": 7.104}, "sites": [["Y", "4a", 0, 0, 0], ["Mn", "4c", 0.25, 0.25, 0.25], ["Fe", "16e", 0.6247, 0.6247, 0.6247]], "relaxed_in": "r²SCAN", "starting_structure": "a calculated one from the Alexandria database"}, "ground_state": {"method": "r²SCAN", "program": "dft", "energy_above_hull_meV_per_atom": 116}, "notes_on_the_results": {"notes": ["By their coarse meshes of k-points, the list's energies can be several meV off.", "The polarisation is averaged over about 0.1 eV, and is negative since it favours the minority spin.", "The opposed moments on Y are too small to count in the order's name, and over 0.5 μB they would make it ferrimagnetic.", "This is the lowest state found from 11 collinear starts. The list's distances and energies, per Mn or Fe atom, are from rougher runs with fewer k-points, on the structure relaxed from parallel spins. With the two compared states relaxed and with the full k-points, the best other state lies 37 meV per Mn or Fe atom higher. The list leaves out further states, from +75 up."]}}